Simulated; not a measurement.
{"formula": "AgZn2InTe4", "space_group": "I-42m", "property": "point defect", "of": {"defect": "Sn on In's site"}, "method": {"name": "r²SCAN+rVV10 supercell at one k-point, searched from several starting structures in PBEsol, corrected for its size, and set against HSE06's band edges", "program": "VASP 6.6.1, with our DFT code for the band edges and the permittivity, and pydefect 0.10.1 for the correction"}, "notes": ["Charges from +1 to −1 were calculated, in a supercell of 48 atoms whose images lie 11.7 Å apart. There, at one mean-value k-point, away from Γ, VASP relaxed ten defect structures with PBEsol, and then, with r²SCAN+rVV10, the best at each charge that the defect held. A relaxation stops, often at its first step in the second functional, once it is predicted to gain under 4 meV more in the first or 8 meV in the second, and that gain is counted. One that runs out of steps may have up to 50 meV left. The size correction (after Kumagai and Oba) uses a static permittivity of 11.1 to 11.4 by axis.", "The remaining notes are on the crystal's structure and ground state.", "r²SCAN+rVV10 puts Cu's and Ag's filled d levels too high, so such a compound's gap is typically 0.6 to 1.1 eV too narrow, and can close.", "With spin–orbit coupling a gap in r²SCAN+rVV10 is usually too narrow, so it needn't be nearer the real one than the gap without."], "caution": "Some of these results are doubtful; see the notes after them.", "structure": {"cell": {"a": 6.259, "c": 12.526}, "sites": [["Ag", "2a", 0, 0, 0], ["Zn", "4d", 0, 0.5, 0.25], ["In", "2b", 0, 0, 0.5], ["Te", "8i", 0.2472, 0.2472, 0.1335]], "relaxed_in": "r²SCAN+rVV10", "starting_structure": "a calculated one from the Materials Project"}, "values": {"host_band_gap_eV": 1.53, "stable_charges": [1, 0, -1], "transition_levels": [{"charges": "+1/0", "above_valence_band_eV": 0.99, "below_conduction_band_eV": 0.54}, {"charges": "0/-1", "above_valence_band_eV": 1.33, "below_conduction_band_eV": 0.2}], "formation_energy_with_fermi_level_at_valence_band_top_eV": {"+1": -0.09, "0": 0.9, "-1": 2.23}, "formation_energy_with_fermi_level_in_mid_gap_eV": 0.68, "growth_for_these_energies": {"favours_the_defect": "most", "chemical_potentials_from_elements_at_0_K_eV": {"Sn": -0.3, "In": -0.77}, "in_equilibrium_with": ["the phases into which the crystal would decompose, in its place", "solid AgInTe₂ from the Materials Project", "solid AgSnTe₂ (structure by analogy)"]}, "unpaired_electrons": {"+1": 0, "0": 1, "-1": 0}, "capture_of_a_carrier": {"charge_before": 0, "captures": "hole", "zero_phonon_line_eV": 0.99, "relaxation_energy_eV": 0.23, "mean_phonon_energy_meV": 15, "huang_rhys_factor": 14.9, "classical_barrier_to_nonradiative_capture_eV": 0.64, "emission_peak_if_radiative_eV": 0.76, "emission_width_at_300_K_eV": 0.26}}, "ground_state": {"method": "r²SCAN+rVV10", "program": "our DFT code", "energy_above_hull_meV_per_atom": 10, "magnetic_order": "none"}, "notes_on_the_results": {"notes": ["Aligned by the mean electrostatic potential, HSE06's valence-band top lies 0.26 eV below r²SCAN+rVV10's, and its conduction-band bottom 0.20 eV above r²SCAN+rVV10's, whose gap is 1.07 eV with the supercell's settings. These values leave out spin–orbit coupling, which narrows the ground state's gap by 0.24 eV. Unless it is said below, a deep level stays put while those edges move, so its depth changes by that edge's shift.", "At a charge of +1, it has 4 Te at 2.79 Å, where In had 4 Te at 2.79 Å. At a charge of 0, with one unpaired electron and 84% of the atoms' spin on one Sn and four Te, it has 4 Te at 2.89 Å, where In had 4 Te at 2.79 Å. At a charge of −1, it has 4 Te at 3.00 to 3.03 Å, where In had 4 Te at 2.79 Å, and lies 0.3 Å off the site.", "These energies put the crystal 10 meV per atom above its competing phases of other formulas, which is within the functional's error, so it is taken as level with them, which narrows the chemical potentials' range or fixes them.", "At a charge of 0 the defect can capture a hole from the valence-band top, which frees 0.99 eV. The atoms then move, by 3.7 amu^½ Å in mass-weighted distance, and give 0.23 eV to phonons, so the emission peaks at 0.76 eV. Of that relaxation, 0.04 eV is the correction for the cell's size, mostly for the ions' polarisation beyond it. The motion and its forces are only those within the cell. By the forces that set off that motion, the phonons' mean energy is 15 meV, and so the Huang–Rhys factor is 15. That makes the band 0.14 eV wide at half its height in the cold, and 0.26 eV at 300 K. The two states' parabolas cross 0.64 eV up, which is the classical barrier to capture without light. Any error in HSE06's gap passes into these energies. Stiff modes rule the phonons' mean energy, so the Huang–Rhys factor is a lower bound. In our tests in GaN, this method's emission peaks were 0.15 to 0.9 eV too low.", "These further numbers aren't settled. At a charge of 0 the search for a trapped electron found one that is bound by 0.59 eV, but only 24% of it lies on its leading atom. The distortion that traps the electron costs 0.25 eV, so that its light would peak at 0.69 eV.", "With the Fermi level less than 0.09 eV above the valence-band top its energy is below zero, so it would form until it had pushed the Fermi level back.", "The level (0/−1) lies inside r²SCAN's own conduction band, and would leave the gap if it moved with that edge to HSE06's. Only the nearest neighbours are listed, so longer bonds may be left out."], "on_the_method": {"known_error": "Twenty donors' levels were 0.15 eV from measured ones on average, but the seven deeper than 0.1 eV were 0.4 off and the worst 1.4; formation energies were 0.5 eV off for Schottky and Frenkel pairs, nearly all in halides, and a like calculation of neutral oxygen vacancies was 0.8 eV off."}}, "run_times": {"this_property": ["Our DFT code, r²SCAN single point, 2 runs (8 atoms): 7 s (36 k-points) and 28 s (147 k-points) on 4 vCPUs.", "Our DFT code, r²SCAN single point with band energies, 2 runs (8 atoms, 36 k-points): 11 s (bands at 10 k-points) and 14 s (bands at 39 k-points) on 4 vCPUs (Intel Xeon 6975P-C).", "Our DFT code, HSE06 single point with band energies (8 atoms, 75 k-points, bands at 3 k-points): 88 s on 16 vCPUs (AMD EPYC).", "Our DFT code, r²SCAN single point with band energies (8 atoms, 75 k-points, bands at 4 k-points): 11 s on 4 vCPUs (AMD EPYC).", "Our DFT code, r²SCAN DFPT Γ-point phonons, permittivity and Born charges with their ground state (8 atoms, 5×5×5 k-mesh, 7×7×7 k-mesh for the density and further k-points of its own for the field's response): 1.7 min on 16 vCPUs (AMD EPYC).", "pydefect, finite-size charge corrections, 16 runs: 2 to 3 s each on 4 vCPUs, summing to 44 s.", "Its runs, timed or not, include those on the perfect crystal, and any on an element, but not those behind its hull of competing phases."]}}